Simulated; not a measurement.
{"formula": "Ca2CrO3(PO4)", "space_group": "Cm", "property": "relaxed structure and formation energy", "method": {"name": "r²SCAN+U (U = 1 eV on Cr)", "program": "dft", "known_error": "On oxides and halides with a U in our tests, it missed measured formation enthalpies by 0.03 eV per atom and volumes by 1% on average. Its competing phases and elements may have used any of our builds. Put on one zero, their energies agreed within 0.13 meV per atom in nine of ten, but about one magnetic run in fifty ended in another state."}, "notes": ["A learned potential took the relaxation's first steps, and DFT finished it. No distortion of lower symmetry was looked for, except any that an order of spins or orbitals brings, so the crystal may be unstable against one.", "The hull is built from a list of measured and predicted phases of these elements, in the same method. Most of those were relaxed by a learned potential and then loosely by DFT, which in a few left the potential's cell as it was.", "The energies of the metals with a U, and of O₂, F₂ and Cl₂, each have a shift that is fitted to measured formation enthalpies.", "A label such as O1 counts that element's sites, in the structure's order.", "The formation energy is relative to fcc Ca, Cr's fitted energy, black P (measured enthalpies usually start from red P or else from white P, which lies higher) and O₂'s fitted energy.", "Our list of phases has no other structure of this formula, so none was compared.", "r²SCAN+U can choose the wrong magnetic order, or give one to a crystal that really has none."], "caution": "Some of these results are doubtful; see the notes after them.", "values": {"formation_energy_eV_per_atom": -2.773, "energy_above_hull_meV_per_atom": 98, "band_gap_eV": 0.61, "gap_is_direct": false, "least_direct_gap_eV": 0.7, "density_g_per_cm3": 3.01, "volume_Å3_per_atom": 13.79, "magnetic_order": "ferromagnetic", "kind_of_order_is_decided_in_this_method": false, "net_moment_μB_per_formula_unit": 1.0, "dimensions_of_bonding": 3, "is_polar": true, "nearest_neighbours_Å": {"P–O": 1.53, "Cr–O": 1.65, "Ca–O": 2.28}, "neighbours": {"Ca": "6 O at 2.28 to 2.40 Å", "Cr": "4 O (1 at 1.65, 2 at 1.68 and 1 at 1.78 Å) [CrO₄ tetrahedron, angles 106 to 114°]", "P": "4 O (3 at 1.53 and 1 at 1.58 Å)", "O1 and O5": "1 Cr at 1.65 to 1.68 Å and 2 Ca at 2.28 to 2.36 Å", "O2": "1 P at 1.58 Å and 1 Cr at 1.78 Å (P–O–Cr 175°)", "O3 and O4": "1 P at 1.53 Å and 2 Ca at 2.38 to 2.40 Å"}, "shortest_distances_of_other_pairs_Å": {"Ca–Cr": 3.58, "Ca–Ca": 3.59}, "lowest_mixture_of_other_formulas": [{"formula": "Ca9Cr(PO4)7", "space_group": "R3c", "share_of_atoms": 0.455, "formation_energy_eV_per_atom": -3.154}, {"formula": "CaCrO4", "space_group": "I4_1/amd", "share_of_atoms": 0.364, "formation_energy_eV_per_atom": -2.456, "structure_is_from": "the Materials Project"}, {"formula": "Ca3(PO4)2", "space_group": "R3", "share_of_atoms": 0.131, "formation_energy_eV_per_atom": -3.229, "structure_is_from": "the Materials Project"}, {"formula": "Cr2O3", "space_group": "R-3c", "share_of_atoms": 0.051, "formation_energy_eV_per_atom": -2.375, "structure_is_from": "the Materials Project"}], "energy_above_that_mixture_meV_per_atom": 98}, "structure": {"cell": {"a": 7.051, "b": 9.156, "c": 4.79, "beta": 101.15}, "sites": [["Ca", "4b", 0, 0.1958, 0], ["Cr", "2a", 0.2874, 0, 0.5829], ["P", "2a", 0.7276, 0, 0.4124], ["O", "2a", 0.1395, 0, 0.2708], ["O", "2a", 0.5249, 0, 0.5069], ["O", "2a", 0.8782, 0, 0.6884], ["O", "4b", 0.2375, 0.3616, 0.2355], ["O", "4b", 0.2663, 0.148, 0.7811]], "relaxed_in": "r²SCAN+U (U = 1 eV on Cr)", "before_relaxation": {"source": "a calculated one from the Open Quantum Materials Database", "space_group": "Cm", "cell": {"a": 7.013, "b": 9.021, "c": 4.774, "beta": 100.75}, "sites": [["Ca", "4b", 0, 0.1991, 0], ["Cr", "2a", 0.2848, 0, 0.5786], ["P", "2a", 0.7321, 0, 0.4167], ["O", "2a", 0.1446, 0, 0.2549], ["O", "2a", 0.533, 0, 0.5263], ["O", "2a", 0.889, 0, 0.6882], ["O", "4b", 0.2392, 0.3592, 0.2363], ["O", "4b", 0.2612, 0.1531, 0.776]]}}, "notes_on_the_results": {"notes": ["Another state ties with parallel spins, which are shown by convention.", "The lowest orders that were compared lie within 1 meV per magnetic atom of each other, so in this method the crystal would order only below about 10 K, if at all, unless other pairs of spins couple more strongly.", "Through its 6 O, Ca shares edges with 3 Ca, and corners with 3 Cr and 3 P. Through its 4 O, Cr shares corners with 6 Ca and 1 P. Through its 4 O, P shares corners with 6 Ca and 1 Cr.", "The magnetic order is undecided, since the lowest states are too close to rank with confidence.", "The gap depends on the order: in r²SCAN+U and on the same k-points, another state, with opposed spins and no net moment, has a gap that is 0.24 eV wider.", "Occupations of the d shells' natural orbitals, out of 1 for each spin, with U = 1 eV on Cr: Cr, majority 0.97, 0.44, 0.43, 0.41, 0.34 and minority 0.39, 0.38, 0.34, 0.32, 0.25.", "The electrons with a U may settle in several states, and this is the lowest that a search found in this cell.", "The band gap is indirect, from the zone-boundary point k = (0, 1, 0) to a point near k = (0.39, 0, 0.01). Both edges of the gap belong to the majority spin. The least direct gap within one spin lies at the zone-boundary point k = (0, 1, 0). Here k is in the reciprocal axes of the conventional cell.", "In our tests on oxides of tetravalent or pentavalent Cr, so narrow a gap in r²SCAN with a U was typically a quarter of HSE06's. So it may be several times too narrow, though the only one that we could set against measurement was too wide."]}, "run_times": {"relaxation_and_ground_state": ["The learned potential PET-OMat, first guess at the structure, which DFT may not use (11 atoms): 13 s on 4 vCPUs (Intel Xeon).", "r²SCAN+U single point, 6 runs (11 atoms): from 11 s (128 k-points, light settings) to 19 s (128 k-points, spin-polarised, light settings) on 4 vCPUs (AMD EPYC), summing to 83 s.", "r²SCAN+U single point, 7 runs (spin-polarised): from 12 s (22 atoms, 4×4×4 k-mesh, light settings) to 37 s (22 atoms, 144 k-points) on 16 vCPUs (AMD EPYC), summing to 2.1 min.", "r²SCAN+U search for the lowest filling of the orbitals, 2 runs (11 atoms, 16 k-points, spin-polarised, light settings): 10 to 39 s each on 4 vCPUs (AMD EPYC).", "r²SCAN+U relaxation (11 atoms, 120 k-points, spin-polarised, 6 steps): 18 s on 16 vCPUs (AMD EPYC).", "r²SCAN+U single point with band energies, 2 runs (11 atoms, 288 k-points, spin-polarised): 17 s (bands at 20 k-points) and 50 s (bands at 223 k-points) on 16 vCPUs (AMD EPYC).", "Together these used 66 vCPU-minutes."]}}